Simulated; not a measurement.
{"series": "A free film of non-polar orthorhombic (Pbcn) HfO2 with (111) faces, 5 layers of cations thick, at its crystal's own lattice, with both faces ended alike", "what_changes": "the ending", "about": "These values are gathered from the members' own records, and the series may have further members that aren't given here. A pair of members is compared in the methods that have both. The methods disagree on it if two put it in opposite orders, each by more than any stated margin, and it's otherwise too close to tell if one is within that margin. Signs are counted likewise. A percentage is null where the mean size is within the margin. Agreement between methods doesn't show that they're right.", "quantities": [{"quantity": "the film's gap, in eV", "methods_and_checks": [{"for": ["bare"], "about": "Single points, in VASP unless another code is named, on r²SCAN+rVV10 structures that the learned potential PET-MAD searched, at 0 K with static nuclei. One-shot HSE06 is HSE06's energy and levels on r²SCAN+rVV10's orbitals, without self-consistency. The crystals' ionisation energies in HSE06, one-shot or self-consistent, against 9 from photoemission on oxides and GaN: 7% off on average (our mark is 10%), and 3 are too large in size; the changes between them are 71% off (mark 50%), and 24 of 27 go the right way. This missed our marks. A search with twice the effort, from another seed, found a lower form, by over 0.02 J/m², in 0 of 40 bare films that keep their phase. The largest gain was 0.00 J/m², or 0% of their mean surface energy. The records give the forms so found, but a film with no such start may have missed as much. One-shot gaps are wider than self-consistent ones by 10% in TiO2, 32% in CeO2, and within 5% of them in our other compounds that had both."}, {"for": ["2 × (H2O taken up) on each face", "4 × (H2O taken up) on each face", "1 × (HF taken up) on each face", "2 × (O replaced by NH) on each face"], "about": "Single points, in VASP unless another code is named, on r²SCAN+rVV10 structures that the learned potential PET-MAD searched, at 0 K with static nuclei. One-shot HSE06 is HSE06's energy and levels on r²SCAN+rVV10's orbitals, without self-consistency. The crystals' ionisation energies in HSE06, one-shot or self-consistent, against 9 from photoemission on oxides and GaN: 7% off on average (our mark is 10%), and 3 are too large in size; the changes between them are 71% off (mark 50%), and 24 of 27 go the right way. This missed our marks. A search with twice the effort, from another seed, found a lower form, by over 0.02 J/m², in 3 of 34 films with an ending or moved ions that keep their phase. The largest gain was 0.09 J/m², or 8% of their mean surface energy. The records give the forms so found, but a film with no such start may have missed as much. With hydrogen on the faces, the levels depend on which of several nearly tied arrangements is lowest. In 33 of our first 94 watered films with several forms, those within 0.1 eV of each other differed by over 0.5 eV in the vacuum's step, and by up to 1.9 eV, or 30% of an ionisation energy. One-shot gaps are wider than self-consistent ones by 10% in TiO2, 32% in CeO2, and within 5% of them in our other compounds that had both."}, {"for": ["2 × (O replaced by 2 F) on each face"], "about": "Single points, in VASP unless another code is named, on r²SCAN+rVV10 structures that the learned potential PET-MAD searched, at 0 K with static nuclei. One-shot HSE06 is HSE06's energy and levels on r²SCAN+rVV10's orbitals, without self-consistency. The crystals' ionisation energies in HSE06, one-shot or self-consistent, against 9 from photoemission on oxides and GaN: 7% off on average (our mark is 10%), and 3 are too large in size; the changes between them are 71% off (mark 50%), and 24 of 27 go the right way. This missed our marks. A search with twice the effort, from another seed, found a lower form, by over 0.02 J/m², in 3 of 34 films with an ending or moved ions that keep their phase. The largest gain was 0.09 J/m², or 8% of their mean surface energy. The records give the forms so found, but a film with no such start may have missed as much. One-shot gaps are wider than self-consistent ones by 10% in TiO2, 32% in CeO2, and within 5% of them in our other compounds that had both."}], "members": [{"member": "bare", "note": "A film that we count as having left this phase is 0.27 J/m² lower in r²SCAN+rVV10. Any faces with which it leaves its phase are passed over, so its faces needn't be those that it has at other thicknesses.", "r²SCAN+rVV10": 4.56, "one-shot HSE06": 5.73}, {"member": "2 × (H2O taken up) on each face", "note": "A film that we count as having left this phase is 0.17 J/m² lower in r²SCAN+rVV10. Any faces with which it leaves its phase are passed over, so its faces needn't be those that it has at other thicknesses. The bare film that its change counts from is only metastable, 0.27 J/m² over one that has left the phase, in r²SCAN+rVV10.", "r²SCAN+rVV10": 5.22, "one-shot HSE06": 6.45}, {"member": "4 × (H2O taken up) on each face", "note": "The bare film that its change counts from is only metastable, 0.27 J/m² over one that has left the phase, in r²SCAN+rVV10. Some of its molecules are on no cation, and its levels depend on how those are turned, so they aren't compared."}, {"member": "1 × (HF taken up) on each face", "note": "A film that we count as having left this phase is 0.18 J/m² lower in r²SCAN+rVV10. Any faces with which it leaves its phase are passed over, so its faces needn't be those that it has at other thicknesses. The bare film that its change counts from is only metastable, 0.27 J/m² over one that has left the phase, in r²SCAN+rVV10.", "r²SCAN+rVV10": 5.02, "one-shot HSE06": 6.25}, {"member": "2 × (O replaced by 2 F) on each face", "note": "The bare film that its change counts from is only metastable, 0.27 J/m² over one that has left the phase, in r²SCAN+rVV10.", "r²SCAN+rVV10": 5.31, "one-shot HSE06": 6.55}, {"member": "2 × (O replaced by NH) on each face", "note": "A film that we count as having left this phase is 0.32 J/m² lower in r²SCAN+rVV10. Any faces with which it leaves its phase are passed over, so its faces needn't be those that it has at other thicknesses. The bare film that its change counts from is only metastable, 0.27 J/m² over one that has left the phase, in r²SCAN+rVV10.", "r²SCAN+rVV10": 3.82, "one-shot HSE06": 4.73}], "agreement": {"margin": 0.05, "one-shot HSE06 against r²SCAN+rVV10": {"on_each_member's_sign": {"agree": 5, "disagree": 0}, "on_each_pair's_order": {"agree": 10, "disagree": 0}, "mean_difference": 1.16, "mean_absolute_difference_as_percent_of_the_mean_size": 24.2, "mean_absolute_difference_in_changes_between_members_as_percent_of_their_mean_size": 19.8}}}, {"quantity": "the crystal's ionisation energy through the film's faces, as their mean, in eV", "methods_and_checks": [{"for": ["bare"], "about": "Single points, in VASP unless another code is named, on r²SCAN+rVV10 structures that the learned potential PET-MAD searched, at 0 K with static nuclei. One-shot HSE06 is HSE06's energy and levels on r²SCAN+rVV10's orbitals, without self-consistency. The crystals' ionisation energies in HSE06, one-shot or self-consistent, against 9 from photoemission on oxides and GaN: 7% off on average (our mark is 10%), and 3 are too large in size; the changes between them are 71% off (mark 50%), and 24 of 27 go the right way. This missed our marks. A search with twice the effort, from another seed, found a lower form, by over 0.02 J/m², in 0 of 40 bare films that keep their phase. The largest gain was 0.00 J/m², or 0% of their mean surface energy. The records give the forms so found, but a film with no such start may have missed as much. One-shot gaps are wider than self-consistent ones by 10% in TiO2, 32% in CeO2, and within 5% of them in our other compounds that had both."}, {"for": ["2 × (H2O taken up) on each face", "4 × (H2O taken up) on each face", "1 × (HF taken up) on each face", "2 × (O replaced by NH) on each face"], "about": "Single points, in VASP unless another code is named, on r²SCAN+rVV10 structures that the learned potential PET-MAD searched, at 0 K with static nuclei. One-shot HSE06 is HSE06's energy and levels on r²SCAN+rVV10's orbitals, without self-consistency. The crystals' ionisation energies in HSE06, one-shot or self-consistent, against 9 from photoemission on oxides and GaN: 7% off on average (our mark is 10%), and 3 are too large in size; the changes between them are 71% off (mark 50%), and 24 of 27 go the right way. This missed our marks. A search with twice the effort, from another seed, found a lower form, by over 0.02 J/m², in 3 of 34 films with an ending or moved ions that keep their phase. The largest gain was 0.09 J/m², or 8% of their mean surface energy. The records give the forms so found, but a film with no such start may have missed as much. With hydrogen on the faces, the levels depend on which of several nearly tied arrangements is lowest. In 33 of our first 94 watered films with several forms, those within 0.1 eV of each other differed by over 0.5 eV in the vacuum's step, and by up to 1.9 eV, or 30% of an ionisation energy. One-shot gaps are wider than self-consistent ones by 10% in TiO2, 32% in CeO2, and within 5% of them in our other compounds that had both."}, {"for": ["2 × (O replaced by 2 F) on each face"], "about": "Single points, in VASP unless another code is named, on r²SCAN+rVV10 structures that the learned potential PET-MAD searched, at 0 K with static nuclei. One-shot HSE06 is HSE06's energy and levels on r²SCAN+rVV10's orbitals, without self-consistency. The crystals' ionisation energies in HSE06, one-shot or self-consistent, against 9 from photoemission on oxides and GaN: 7% off on average (our mark is 10%), and 3 are too large in size; the changes between them are 71% off (mark 50%), and 24 of 27 go the right way. This missed our marks. A search with twice the effort, from another seed, found a lower form, by over 0.02 J/m², in 3 of 34 films with an ending or moved ions that keep their phase. The largest gain was 0.09 J/m², or 8% of their mean surface energy. The records give the forms so found, but a film with no such start may have missed as much. One-shot gaps are wider than self-consistent ones by 10% in TiO2, 32% in CeO2, and within 5% of them in our other compounds that had both."}], "members": [{"member": "bare", "note": "A film that we count as having left this phase is 0.27 J/m² lower in r²SCAN+rVV10. Any faces with which it leaves its phase are passed over, so its faces needn't be those that it has at other thicknesses.", "r²SCAN+rVV10": 7.87, "one-shot HSE06": 8.6}, {"member": "2 × (H2O taken up) on each face", "note": "A film that we count as having left this phase is 0.17 J/m² lower in r²SCAN+rVV10. Any faces with which it leaves its phase are passed over, so its faces needn't be those that it has at other thicknesses. The bare film that its change counts from is only metastable, 0.27 J/m² over one that has left the phase, in r²SCAN+rVV10.", "r²SCAN+rVV10": 7.76, "one-shot HSE06": 8.5}, {"member": "4 × (H2O taken up) on each face", "note": "The bare film that its change counts from is only metastable, 0.27 J/m² over one that has left the phase, in r²SCAN+rVV10. Some of its molecules are on no cation, and its levels depend on how those are turned, so they aren't compared."}, {"member": "1 × (HF taken up) on each face", "note": "A film that we count as having left this phase is 0.18 J/m² lower in r²SCAN+rVV10. Any faces with which it leaves its phase are passed over, so its faces needn't be those that it has at other thicknesses. The bare film that its change counts from is only metastable, 0.27 J/m² over one that has left the phase, in r²SCAN+rVV10.", "r²SCAN+rVV10": 8.05, "one-shot HSE06": 8.78}, {"member": "2 × (O replaced by 2 F) on each face", "note": "The bare film that its change counts from is only metastable, 0.27 J/m² over one that has left the phase, in r²SCAN+rVV10.", "r²SCAN+rVV10": 9.19, "one-shot HSE06": 9.93}, {"member": "2 × (O replaced by NH) on each face", "note": "A film that we count as having left this phase is 0.32 J/m² lower in r²SCAN+rVV10. Any faces with which it leaves its phase are passed over, so its faces needn't be those that it has at other thicknesses. The bare film that its change counts from is only metastable, 0.27 J/m² over one that has left the phase, in r²SCAN+rVV10.", "r²SCAN+rVV10": 6.93, "one-shot HSE06": 7.66}], "agreement": {"margin": 0.05, "one-shot HSE06 against r²SCAN+rVV10": {"on_each_member's_sign": {"agree": 5, "disagree": 0}, "on_each_pair's_order": {"agree": 10, "disagree": 0}, "mean_difference": 0.734, "mean_absolute_difference_as_percent_of_the_mean_size": 9.2, "mean_absolute_difference_in_changes_between_members_as_percent_of_their_mean_size": 0.6}}}, {"quantity": "the mean surface stress, in N/m", "methods_and_checks": [{"for": ["bare"], "about": "Single points, in VASP unless another code is named, on r²SCAN+rVV10 structures that the learned potential PET-MAD searched, at 0 K with static nuclei. One-shot HSE06 is HSE06's energy and levels on r²SCAN+rVV10's orbitals, without self-consistency. It hasn't been checked against measurements. A search with twice the effort, from another seed, found a lower form, by over 0.02 J/m², in 0 of 40 bare films that keep their phase. The largest gain was 0.00 J/m², or 0% of their mean surface energy. The records give the forms so found, but a film with no such start may have missed as much."}, {"for": ["2 × (H2O taken up) on each face", "4 × (H2O taken up) on each face", "1 × (HF taken up) on each face", "2 × (O replaced by 2 F) on each face", "2 × (O replaced by NH) on each face"], "about": "Single points, in VASP unless another code is named, on r²SCAN+rVV10 structures that the learned potential PET-MAD searched, at 0 K with static nuclei. One-shot HSE06 is HSE06's energy and levels on r²SCAN+rVV10's orbitals, without self-consistency. It hasn't been checked against measurements. A search with twice the effort, from another seed, found a lower form, by over 0.02 J/m², in 3 of 34 films with an ending or moved ions that keep their phase. The largest gain was 0.09 J/m², or 8% of their mean surface energy. The records give the forms so found, but a film with no such start may have missed as much."}], "members": [{"member": "bare", "note": "A film that we count as having left this phase is 0.27 J/m² lower in r²SCAN+rVV10. Any faces with which it leaves its phase are passed over, so its faces needn't be those that it has at other thicknesses.", "r²SCAN+rVV10": 1.66}, {"member": "2 × (H2O taken up) on each face", "note": "A film that we count as having left this phase is 0.17 J/m² lower in r²SCAN+rVV10. Any faces with which it leaves its phase are passed over, so its faces needn't be those that it has at other thicknesses. The bare film that its change counts from is only metastable, 0.27 J/m² over one that has left the phase, in r²SCAN+rVV10.", "r²SCAN+rVV10": 1.13}, {"member": "4 × (H2O taken up) on each face", "note": "The bare film that its change counts from is only metastable, 0.27 J/m² over one that has left the phase, in r²SCAN+rVV10. Some of its molecules are on no cation, and its levels depend on how those are turned, so they aren't compared.", "r²SCAN+rVV10": 0.12}, {"member": "1 × (HF taken up) on each face", "note": "A film that we count as having left this phase is 0.18 J/m² lower in r²SCAN+rVV10. Any faces with which it leaves its phase are passed over, so its faces needn't be those that it has at other thicknesses. The bare film that its change counts from is only metastable, 0.27 J/m² over one that has left the phase, in r²SCAN+rVV10.", "r²SCAN+rVV10": 1.4}, {"member": "2 × (O replaced by 2 F) on each face", "note": "The bare film that its change counts from is only metastable, 0.27 J/m² over one that has left the phase, in r²SCAN+rVV10.", "r²SCAN+rVV10": 0.69}, {"member": "2 × (O replaced by NH) on each face", "note": "A film that we count as having left this phase is 0.32 J/m² lower in r²SCAN+rVV10. Any faces with which it leaves its phase are passed over, so its faces needn't be those that it has at other thicknesses. The bare film that its change counts from is only metastable, 0.27 J/m² over one that has left the phase, in r²SCAN+rVV10.", "r²SCAN+rVV10": 1.93}]}, {"quantity": "the mean surface energy of its two faces, against free H2O at 0 K, in J/m²", "methods_and_checks": ["Single points, in VASP unless another code is named, on r²SCAN+rVV10 structures that the learned potential PET-MAD searched, at 0 K with static nuclei. One-shot HSE06 is HSE06's energy and levels on r²SCAN+rVV10's orbitals, without self-consistency. r²SCAN+rVV10's adsorption energies of water, with no vibrations, against 10 heats measured on oxides' powders: 39% off on average (our mark is 25%), and 10 are too large in size; the changes between them are 59% off (mark 50%), and 26 of 33 go the right way. This missed our marks. r²SCAN+rVV10's adsorption energies of water and ammonia, with no vibrations, against 6 from thermal desorption off single faces of TiO2 and MgO: 24% off on average (our mark is 25%), and 5 are too large in size; the changes between them are 40% off (mark 50%), and 6 of 6 go the right way. This met our marks. r²SCAN+rVV10's surface energies with water, against 7 measured on powders: 62% off on average (our mark is 25%), and 0 are too large in size; the changes between them are 92% off (mark 50%), and 13 of 17 go the right way. This missed our marks. A search with twice the effort, from another seed, found a lower form, by over 0.02 J/m², in 3 of 34 films with an ending or moved ions that keep their phase. The largest gain was 0.09 J/m², or 8% of their mean surface energy. The records give the forms so found, but a film with no such start may have missed as much."], "members": [{"member": "2 × (H2O taken up) on each face", "note": "A film that we count as having left this phase is 0.17 J/m² lower in r²SCAN+rVV10. Any faces with which it leaves its phase are passed over, so its faces needn't be those that it has at other thicknesses. The bare film that its change counts from is only metastable, 0.27 J/m² over one that has left the phase, in r²SCAN+rVV10.", "r²SCAN+rVV10": 0.366, "r²SCAN": 0.246, "PBEsol": 0.153, "LDA": 0.079, "one-shot HSE06": 0.246}, {"member": "4 × (H2O taken up) on each face", "note": "The bare film that its change counts from is only metastable, 0.27 J/m² over one that has left the phase, in r²SCAN+rVV10. Some of its molecules are on no cation, and its levels depend on how those are turned, so they aren't compared.", "r²SCAN+rVV10": -0.304, "r²SCAN": -0.336, "PBEsol": -0.418, "LDA": -0.717, "one-shot HSE06": -0.238}], "agreement": {"margin": 0.02, "all methods": {"on_each_member's_sign": {"agree": 2, "disagree": 0}, "on_each_pair's_order": {"agree": 1, "disagree": 0}}, "r²SCAN against r²SCAN+rVV10": {"on_each_member's_sign": {"agree": 2, "disagree": 0}, "on_each_pair's_order": {"agree": 1, "disagree": 0}, "mean_difference": -0.076, "mean_absolute_difference_as_percent_of_the_mean_size": 22.7, "mean_absolute_difference_in_changes_between_members_as_percent_of_their_mean_size": 13.1}, "PBEsol against r²SCAN+rVV10": {"on_each_member's_sign": {"agree": 2, "disagree": 0}, "on_each_pair's_order": {"agree": 1, "disagree": 0}, "mean_difference": -0.163, "mean_absolute_difference_as_percent_of_the_mean_size": 48.8, "mean_absolute_difference_in_changes_between_members_as_percent_of_their_mean_size": 14.8}, "LDA against r²SCAN+rVV10": {"on_each_member's_sign": {"agree": 2, "disagree": 0}, "on_each_pair's_order": {"agree": 1, "disagree": 0}, "mean_difference": -0.35, "mean_absolute_difference_as_percent_of_the_mean_size": 104.5, "mean_absolute_difference_in_changes_between_members_as_percent_of_their_mean_size": 18.8}, "one-shot HSE06 against r²SCAN+rVV10": {"on_each_member's_sign": {"agree": 2, "disagree": 0}, "on_each_pair's_order": {"agree": 1, "disagree": 0}, "mean_difference": -0.027, "mean_absolute_difference_as_percent_of_the_mean_size": 27.8, "mean_absolute_difference_in_changes_between_members_as_percent_of_their_mean_size": 27.8}}}, {"quantity": "the film's energy over the compound's usual crystal, against free H2O at 0 K, in meV per cation", "methods_and_checks": ["Single points, in VASP unless another code is named, on r²SCAN+rVV10 structures that the learned potential PET-MAD searched, at 0 K with static nuclei. One-shot HSE06 is HSE06's energy and levels on r²SCAN+rVV10's orbitals, without self-consistency. r²SCAN+rVV10's adsorption energies of water, with no vibrations, against 10 heats measured on oxides' powders: 39% off on average (our mark is 25%), and 10 are too large in size; the changes between them are 59% off (mark 50%), and 26 of 33 go the right way. This missed our marks. r²SCAN+rVV10's adsorption energies of water and ammonia, with no vibrations, against 6 from thermal desorption off single faces of TiO2 and MgO: 24% off on average (our mark is 25%), and 5 are too large in size; the changes between them are 40% off (mark 50%), and 6 of 6 go the right way. This met our marks. r²SCAN+rVV10's surface energies with water, against 7 measured on powders: 62% off on average (our mark is 25%), and 0 are too large in size; the changes between them are 92% off (mark 50%), and 13 of 17 go the right way. This missed our marks. A search with twice the effort, from another seed, found a lower form, by over 0.02 J/m², in 3 of 34 films with an ending or moved ions that keep their phase. The largest gain was 0.09 J/m², or 8% of their mean surface energy. The records give the forms so found, but a film with no such start may have missed as much."], "members": [{"member": "2 × (H2O taken up) on each face", "note": "A film that we count as having left this phase is 0.17 J/m² lower in r²SCAN+rVV10. Any faces with which it leaves its phase are passed over, so its faces needn't be those that it has at other thicknesses. The bare film that its change counts from is only metastable, 0.27 J/m² over one that has left the phase, in r²SCAN+rVV10.", "r²SCAN+rVV10": 230.2, "r²SCAN": 166.7, "PBEsol": 179.0, "LDA": 208.5, "one-shot HSE06": 139.3}, {"member": "4 × (H2O taken up) on each face", "note": "The bare film that its change counts from is only metastable, 0.27 J/m² over one that has left the phase, in r²SCAN+rVV10. Some of its molecules are on no cation, and its levels depend on how those are turned, so they aren't compared.", "r²SCAN+rVV10": 29.0, "r²SCAN": -8.2, "PBEsol": 7.6, "LDA": -30.4, "one-shot HSE06": -6.0}], "agreement": {"margin": 3.0, "all methods": {"on_each_member's_sign": {"agree": 1, "disagree": 1}, "on_each_pair's_order": {"agree": 1, "disagree": 0}}, "r²SCAN against r²SCAN+rVV10": {"on_each_member's_sign": {"agree": 1, "disagree": 1}, "on_each_pair's_order": {"agree": 1, "disagree": 0}, "mean_difference": -50.4, "mean_absolute_difference_as_percent_of_the_mean_size": 38.9, "mean_absolute_difference_in_changes_between_members_as_percent_of_their_mean_size": 13.1}, "PBEsol against r²SCAN+rVV10": {"on_each_member's_sign": {"agree": 2, "disagree": 0}, "on_each_pair's_order": {"agree": 1, "disagree": 0}, "mean_difference": -36.3, "mean_absolute_difference_as_percent_of_the_mean_size": 28.0, "mean_absolute_difference_in_changes_between_members_as_percent_of_their_mean_size": 14.8}, "LDA against r²SCAN+rVV10": {"on_each_member's_sign": {"agree": 1, "disagree": 1}, "on_each_pair's_order": {"agree": 1, "disagree": 0}, "mean_difference": -40.5, "mean_absolute_difference_as_percent_of_the_mean_size": 31.3, "mean_absolute_difference_in_changes_between_members_as_percent_of_their_mean_size": 18.7}, "one-shot HSE06 against r²SCAN+rVV10": {"on_each_member's_sign": {"agree": 1, "disagree": 1}, "on_each_pair's_order": {"agree": 1, "disagree": 0}, "mean_difference": -62.9, "mean_absolute_difference_as_percent_of_the_mean_size": 48.6, "mean_absolute_difference_in_changes_between_members_as_percent_of_their_mean_size": 27.8}}}, {"quantity": "the energy of the change from the bare film, against free H2O at 0 K, in eV for each (H2O taken up)", "methods_and_checks": ["Single points, in VASP unless another code is named, on r²SCAN+rVV10 structures that the learned potential PET-MAD searched, at 0 K with static nuclei. One-shot HSE06 is HSE06's energy and levels on r²SCAN+rVV10's orbitals, without self-consistency. r²SCAN+rVV10's adsorption energies of water, with no vibrations, against 10 heats measured on oxides' powders: 39% off on average (our mark is 25%), and 10 are too large in size; the changes between them are 59% off (mark 50%), and 26 of 33 go the right way. This missed our marks. r²SCAN+rVV10's adsorption energies of water and ammonia, with no vibrations, against 6 from thermal desorption off single faces of TiO2 and MgO: 24% off on average (our mark is 25%), and 5 are too large in size; the changes between them are 40% off (mark 50%), and 6 of 6 go the right way. This met our marks. r²SCAN+rVV10's surface energies with water, against 7 measured on powders: 62% off on average (our mark is 25%), and 0 are too large in size; the changes between them are 92% off (mark 50%), and 13 of 17 go the right way. This missed our marks. A search with twice the effort, from another seed, found a lower form, by over 0.02 J/m², in 3 of 34 films with an ending or moved ions that keep their phase. The largest gain was 0.09 J/m², or 8% of their mean surface energy. The records give the forms so found, but a film with no such start may have missed as much."], "members": [{"member": "2 × (H2O taken up) on each face", "note": "A film that we count as having left this phase is 0.17 J/m² lower in r²SCAN+rVV10. Any faces with which it leaves its phase are passed over, so its faces needn't be those that it has at other thicknesses. The bare film that its change counts from is only metastable, 0.27 J/m² over one that has left the phase, in r²SCAN+rVV10.", "r²SCAN+rVV10": -2.014, "r²SCAN": -1.864, "PBEsol": -1.83, "LDA": -2.242, "one-shot HSE06": -1.665}, {"member": "4 × (H2O taken up) on each face", "note": "The bare film that its change counts from is only metastable, 0.27 J/m² over one that has left the phase, in r²SCAN+rVV10. Some of its molecules are on no cation, and its levels depend on how those are turned, so they aren't compared.", "r²SCAN+rVV10": -1.51, "r²SCAN": -1.369, "PBEsol": -1.343, "LDA": -1.718, "one-shot HSE06": -1.196}], "agreement": {"margin": 0.03, "all methods": {"on_each_member's_sign": {"agree": 2, "disagree": 0}, "on_each_pair's_order": {"agree": 1, "disagree": 0}}, "r²SCAN against r²SCAN+rVV10": {"on_each_member's_sign": {"agree": 2, "disagree": 0}, "on_each_pair's_order": {"agree": 1, "disagree": 0}, "mean_difference": 0.145, "mean_absolute_difference_as_percent_of_the_mean_size": 8.3, "mean_absolute_difference_in_changes_between_members_as_percent_of_their_mean_size": 1.8}, "PBEsol against r²SCAN+rVV10": {"on_each_member's_sign": {"agree": 2, "disagree": 0}, "on_each_pair's_order": {"agree": 1, "disagree": 0}, "mean_difference": 0.175, "mean_absolute_difference_as_percent_of_the_mean_size": 10.0, "mean_absolute_difference_in_changes_between_members_as_percent_of_their_mean_size": 3.4}, "LDA against r²SCAN+rVV10": {"on_each_member's_sign": {"agree": 2, "disagree": 0}, "on_each_pair's_order": {"agree": 1, "disagree": 0}, "mean_difference": -0.218, "mean_absolute_difference_as_percent_of_the_mean_size": 12.4, "mean_absolute_difference_in_changes_between_members_as_percent_of_their_mean_size": 4.0}, "one-shot HSE06 against r²SCAN+rVV10": {"on_each_member's_sign": {"agree": 2, "disagree": 0}, "on_each_pair's_order": {"agree": 1, "disagree": 0}, "mean_difference": 0.331, "mean_absolute_difference_as_percent_of_the_mean_size": 18.8, "mean_absolute_difference_in_changes_between_members_as_percent_of_their_mean_size": 6.9}}}]}